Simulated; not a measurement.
{"formula": "BaCoF4", "space_group": "I4/mcm", "property": "orbital make-up of the electronic states", "method": {"name": "r²SCAN+U (U = 2.3 eV on Co), with Löwdin's projections of the states", "program": "our DFT code", "known_error": "In our tests on eleven compounds of Cr to Ni, VASP's U, which acts on other orbitals than our DFT code's, gave the d states 1 to 9 points more of the valence edge, in one made the lowest empty state another band's, and moved the d states' centre up by up to 0.4 eV and the anion's p down by up to 0.6 in the five where those were compared, while another choice of orbitals often changes a share by 10 to 60% of itself."}, "notes": ["Our DFT code projects the states on free atoms' orbitals, made orthogonal by Löwdin's method, and our own script averages over energy, so counts and shares are approximate.", "A shell's centre is the mean energy of the middle 80% of its filled states, over all its element's atoms, and its marks are the means around their 10% and 90% points. Its count includes its share of the bonds, so a formally empty shell has one too.", "What a shell has below the lowest energy that is counted, as in the 2s bands of N, O and F, is left out, so its count can be short.", "Energies are from the valence-band top, and states are counted down to −12 eV, or −17 for Ba 5p. A shell may have gaps between its marks, so its centre is a mean and needn't be a level. Weight in a distant band can pull a mark far out, and the centre too.", "The U lowers the filled states of the shell that it acts on and raises the empty ones, so these figures depend on its size.", "The shares of the highest filled and the lowest empty state are means over any states that are degenerate with them. Those within 0.3 eV can differ, since a flatter band nearby can outweigh that state.", "The rest of the states lies in shells that aren't named, such as most elements' outer s, or in no orbital, as between the atoms. Most metals' empty p shells aren't projected on, so their neighbours' counts and shares take in part of that weight.", "The empty d shell of Ba is projected on for the shares, and not for the counts.", "The d shell of Ba is wide enough to take in part of the neighbours' states, so its weight in the filled states can be too high.", "These states are calculated without spin–orbit coupling, which would split Ba 5p.", "The remaining notes are on the crystal's structure and ground state.", "In our tests on five chlorides and bromides, the gap in r²SCAN with a U was up to 1.5 eV too narrow. We have tested no fluoride, whose gap may be several eV too narrow.", "r²SCAN+U can choose the wrong magnetic order, or give one to a crystal that really has none."], "caution": "The crystal's structure or ground state is in some doubt; see the notes after the results.", "values": {"filled_shells": {"Ba 5p": {"electrons_per_atom": 5.9, "centre_eV": -10.14, "lower_mark_eV": -10.3, "upper_mark_eV": -8.5}, "Co 3d": {"electrons_per_atom": 7.1, "centre_eV": -2.42, "lower_mark_eV": -5.0, "upper_mark_eV": -0.3}, "F 2p": {"electrons_per_atom": 5.8, "centre_eV": -3.22, "lower_mark_eV": -4.7, "upper_mark_eV": -2.0}}, "shares_within_0.3_eV_of_the_valence_band_top_percent": {"Co 3d": 82, "F 2p": 14, "the rest": 3}, "shares_within_0.3_eV_of_the_conduction_band_bottom_percent": {"Co 3d": 86, "F 2p": 3, "Ba 5d": 1, "the rest": 9}, "shares_of_the_highest_filled_state_percent": {"Co 3d": 80, "F 2p": 17, "Ba 5d": 1, "the rest": 2}, "shares_of_the_lowest_empty_state_percent": {"Co 3d": 64, "F 2p": 5, "Ba 5d": 1, "the rest": 31}, "other_spins_edge_below_the_valence_band_top_eV": 0.36, "other_spins_edge_above_the_conduction_band_bottom_eV": 0.78, "top_and_bottom_have_opposite_spins": false}, "structure": {"cell": {"a": 5.964, "c": 11.25}, "sites": [["Ba", "4a", 0, 0, 0.25], ["Co", "4d", 0, 0.5, 0], ["F", "16l", 0.1672, 0.6672, 0.12]], "relaxed_in": "r²SCAN+U (U = 2.3 eV on Co)", "starting_structure": "a calculated one from the Alexandria database"}, "ground_state": {"method": "r²SCAN+U", "program": "our DFT code", "energy_above_hull_meV_per_atom": 111, "magnetic_order": "ferromagnetic", "kind_of_order_is_decided_in_this_method": false}, "notes_on_the_results": {"notes": ["The highest energy at which Ba 5p holds most of the states is −9.89 eV, and the next band begins 4.20 eV above that.", "The remaining notes are on the crystal's structure and ground state.", "Another structure of this formula, a measured one (COD 4103704) in space group Cmc2_1, lies 109 meV per atom below the crystal.", "The magnetic order is undecided, since the lowest states are too close to rank with confidence.", "The gap depends on the order: in r²SCAN+U and on the same k-points, another state, with opposed spins and no net moment, has a gap that is 0.10 eV wider.", "The electrons with a U may settle in several states, and this is the lowest that a search found in this cell."]}, "run_times": {"this_property": ["Our DFT code, r²SCAN+U single point with density of states, 2 runs (12 atoms, 5×5×5 k-mesh, 11×11×11 k-mesh for the density of states, spin-polarised): 26 to 31 s each on 16 vCPUs (AMD EPYC).", "Of these, the runs added for the analysis of the shells (methods run: r²SCAN+U) used 6.9 vCPU-minutes.", "Of these, the runs added for the analysis of the band edges (methods run: r²SCAN+U) used 8.3 vCPU-minutes.", "A calculation may also rest on runs that weren't added for it."]}}